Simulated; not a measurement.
{"formula": "CoNbTe2", "space_group": "P2_1/c", "property": "altermagnetism and spin splitting", "method": {"name": "r²SCAN+rVV10", "program": "The DFT code and BoltzTraP2 26.3.1", "known_error": "Its classing of a given order agreed with a second analysis for all 137 antiferromagnets in our tests, and r²SCAN overstated the largest splitting by 40% in the one metal that we set against photoemission (Yang et al., arXiv:2405.12575)."}, "notes": ["A mean splitting is over a k-mesh with points where symmetry allows no splitting, which in our tests made it typically 5% too low, and can hide most of a small one.", "The remaining notes are on the crystal's structure and ground state.", "A real form can lie above another if it is made at high pressure or temperature. DFT can also misrank two forms, as r²SCAN puts rutile above anatase, and hcp Co above bcc.", "r²SCAN+rVV10 can give a metal moments that are too large, or that the real one lacks, and can choose the wrong order."], "structure": {"cell": {"a": 8.267, "b": 6.293, "c": 7.872, "beta": 117.22}, "sites": [["Co", "4e", 0.1122, 0.1487, 0.0575], ["Nb", "4e", 0.0139, 0.5166, 0.8052], ["Te", "4e", 0.2239, 0.7438, 0.634], ["Te", "4e", 0.3167, 0.2489, 0.9085]], "relaxed_in": "r²SCAN+rVV10", "starting_structure": "a measured one from the Crystallography Open Database"}, "values": {"is_altermagnet": true, "largest_spin_moment_within_a_sphere_μB": 1.23, "wave_type": "d", "mean_splitting_in_the_top_1_eV_of_filled_states_eV": 0.048, "mean_splitting_in_the_bottom_1_eV_of_empty_states_eV": 0.048, "largest_splitting_in_those_filled_states_eV": 0.291, "largest_spin_polarisation_of_a_current_percent": 6, "is_clearly_below_other_sorts_of_order": false, "best_other_order_less_best_altermagnet_meV_per_magnetic_atom": -5.6}, "ground_state": {"method": "r²SCAN+rVV10", "program": "dft", "energy_above_hull_meV_per_atom": 76, "magnetic_order": "antiferromagnetic"}, "notes_on_the_results": {"notes": ["In the calculated order, spins are parallel out to 2.50 Å, and opposed in all of the Co–Co pairs at 4.14 Å and in none at 4.72 Å. The real crystal's pattern can be another.", "It is an altermagnet, of d-wave type. No translation or inversion takes one spin's atoms to the other's, but a twofold screw rotation does. So the two spins' bands are split, with a sign that changes across two surfaces through Γ. Of the orders that were searched, the best that isn't an altermagnet lies within 4 meV per Co of it, which is too close to rank. That compares the best order of each sort on the structure and k-points of the search's rougher runs, and so leaves out what each gains by relaxing. An order that alternates from cell to cell is no altermagnet. For each of the 7 distinct ways to double the cell, the one that is most like this order was also run, with no atom moved from this order's own relaxed structure. The lowest of those, which alternates across the (010) planes, lies 5.6 meV per Co lower. The energy that is given for the best other order counts the lowest of the doubled cells too.", "The splittings leave out spin–orbit coupling, and are between each band and the same band of the other spin at its k-point. The largest splitting found in the top 1 eV of the filled states is 0.29 eV, between −0.23 and +0.06 eV from the Fermi level, at a point near k = (0.4, 0.25, −0.27). Bands are paired in order of energy, which understates a splitting where they cross. By BoltzTraP2, at 300 K and with one relaxation time for both spins, a current is polarised by up to 6%, one way roughly along [1 3 −2] and the other way roughly along [1 −3 −2]. Here k is in the reciprocal axes of the conventional cell.", "The remaining notes are on the crystal's structure and ground state.", "The crystal lies 76 meV per atom above another structure of this formula, one built by analogy with a form of CoTaTe₂, in space group P3m1."]}, "run_times": {"this_property": ["BoltzTraP2, band interpolation and Boltzmann transport for one spin (16 atoms, 9 bands, 290 irreducible k-points): 2 s on 16 vCPUs (Intel Xeon).", "r²SCAN+rVV10 single point, 8 runs (spin-polarised): from 40 s to 86 s (both of those: 32 atoms, 80 k-points) on 16 vCPUs (AMD EPYC), summing to 8.7 min.", "Together these used 2.3 vCPU-hours."]}}